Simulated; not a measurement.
{"property": "capture of carriers at a defect's level", "host": "4H-SiC", "formula": "SiC", "space_group": "P6_3mc", "defect": "Mn on a site of Si", "symbol": "Mn_Si", "level": "(-1/-2)", "lies_on": "the hexagonal site of Si", "series": ["Capture at the levels of Mn_Si in 4H-SiC", "Capture at the (-1/-2) level of Mn_Si in 4H-SiC, alone and with a neighbouring defect", "Capture at the (-1/-2) level of defects on a site of Si in 4H-SiC", "Capture at the (-1/-2) level of Mn on a group-IV site, in several hosts"], "method": "Every value is calculated by DFT, and not measured, in our plane-wave PAW DFT code. Each is under its method's name: the screened hybrid HSE06; DD-r²SCAN, which is r²SCAN with a share of 1/ε∞ = 0.151 of unscreened exact exchange; the middle-range hybrid HISS; or plain r²SCAN, whose gap is too narrow. The cell has 160 sites, on r²SCAN's lattice, with a shifted 2×2×2 k-mesh and smooth cutoffs centred on 390 eV (HSE06 and HISS) and 480 eV (DD-r²SCAN and r²SCAN). Each charge's start came from a search of many sites, shapes and spins in r²SCAN and HSE06. HSE06 relaxed those starts. To find two states that a downhill path joins, one charge's structure is then given the other charge and relaxed. Each method relaxed both states at those spins, and followed each along the line through the minima, with closed shells kept unpolarised. Lower electronic states were searched for at both minima's structures, and not at the other points. The points take a looser SCF tolerance than the default, which moved a test's energy by under 0.2 meV. Where the carrier leaves its orbital on the defect, the difference of the two curves is extended as a straight line. Levels have Kumagai and Oba's correction (Phys. Rev. B 89, 195205), and count from that method's own band edges. The ions beyond the cell are added, as a second vibration that a point charge displaces, to the relaxation energies, Huang–Rhys factors, light, barriers and cross-sections. Cross-sections follow Alkauskas, Yan and Van de Walle (Phys. Rev. B 90, 075202), on each method's anharmonic curves. All take HSE06's electron–phonon coupling with the bands within 26 meV of the edge, uncorrected for the cell's charge, and a point charge's Sommerfeld factor at HSE06's harmonic mean mass. That analysis is by our own code. There is no spin–orbit coupling, dispersion term, vibrational entropy or narrowing of the gap by vibrations.", "lab_check": {"result": "This kind missed most of the marks that were set before it was compared with measurements. Only its levels passed. The figures are HSE06's, mostly for Si, Ge and GaN, and no gate oxide or silicon nitride was checked.", "levels": "Passed in HSE06 and DD-r²SCAN, and missed in the other two. 55 of 57 were found, and missed by 0.13 eV on average (10% of the gap), and by up to 0.67. DD-r²SCAN's missed by 0.13, HISS's by 0.18 and r²SCAN's by 0.28. Differences within a host missed by 0.14 eV, which is 90% of their mean size, though those over 0.2 eV had the right sign in 93% of pairs. The only three in oxides (Ga₂O₃ and ZnO) were all about 0.4 eV too shallow (34 to 71% of their depth). HSE06's gaps of GaN and AlN are 8% too narrow, and the other hybrids' 5 to 16% too wide. Oxides' gaps may be further off.", "relaxation_energies": "Missed. 20 were too large by 0.17 eV on average (53% of the measured mean), as an offset and not a factor, and the other hybrids' were larger still. In GaN about 0.07 eV of that comes from how the measured ones are defined. Changes within a host were good to 28%, and those over 0.1 eV had the right sign in 96% of pairs. Ten phonon energies were 37% too low, largely as they leave out the ions beyond the cell.", "light": "Missed. All 16 energies were too low, by 0.45 eV on average (17%; DD-r²SCAN's missed by 12% and HISS's by 11%) and by up to 1.3 in ZnO, though changes over 0.2 eV within a host all had the right sign. Ten widths in GaN were within 11% on average, but their order was unreliable.", "cross_sections": "Missed badly. 30 of 44 got a value. The 16 that release under three times their relaxation energy were off by a median factor of 10, and by up to 10⁵. The other 14 were off by a median factor of about 6,000, and by up to 10¹⁰ or more, nearly all too low, as were all 7 at attractive centres.", "barriers": "Missed. The cross-sections' own had a value for only 11, which missed by 0.02 eV on average, or as much as their size. Of the 16 classical barriers on the curves, 8 were under 0.1 eV, and the rest were 0.12 to 2.3 eV. So a high barrier or a small cross-section here doesn't show that the real capture is slow."}, "known_error": "A random sample, of 69 levels of 25 defects, was repeated in HSE06 in a cell about twice as large, at one k-point. In gaps over 2 eV the levels moved by 0.3% of the gap on average, the relaxation energies by 1.5% of their mean and the barriers by 5% of theirs. In narrower gaps those were 1.3%, 7% and 27%, the last mostly in a few cases. Cross-sections typically moved under twofold, but at worst by over 10⁵ (in Ge). By the later, fuller set of those repeats, about one in nine distances between the minima, and one in seven Huang–Rhys factors, moved by 10% or more. Searching 26 crossings in all coordinates changed their barriers by about 20% of their mean, and lowered 5 by over 0.1 eV. In a small cell, VASP's HSE06 repeated 172 sums of the two relaxation energies to 0.3% of their mean in the wider gaps, and to 0.5% in the narrower. In one more it ended in another electronic state, and was 55% higher. A barrier that rests on an extended curve is rough. Searching 47 defects again, with three times the random moves, found a state that was over 0.1 eV lower at 5 of their 154 stable charges (3%), all in oxides.", "definitions": "Q is the mass-weighted distance along the straight line from the higher charge's minimum (x = 0) to the lower's (x = 1). A charge's relaxation energy is its energy at the other's structure above its own minimum. Its phonon energy is from the cell's curvature along Q about that minimum, and its Huang–Rhys factor counts the phonons in its relaxation. A barrier on the curves is the least classical energy at which the two states meet, with the carrier at its band's edge. Tunnelling or a crossing off the line can make a real activation energy far lower, and a repulsive centre's field adds to it. Marcus's is (released − λ)²/4λ, for the mean relaxation energy λ, where the two are within twofold. A capture is inverted if it releases more than the final charge's relaxation energy. Light's energies are vertical ones, between the level and that band's edge. They're given where they lie in the gap and both charges keep the carrier on the defect, and don't show that it glows. A width is at half height, for a Gaussian. It takes one vibration along the line for all those in the cell, and so is narrower than they would give wherever soft and stiff ones both take part. A cross-section is for direct capture by many phonons alone, into one final structure, and is the coefficient over √(3kT/m), with the density-of-states mass. It leaves out capture through excited or hydrogen-like states, other vibrations, Auger capture and light, so a real one can be far larger. The carrier is taken to be in its band, though many oxides trap holes by themselves. A host's atom between the sites, with an empty site beside it, has sometimes just swung aside by about 1 Å, with its bonds whole. A small v is a vacancy.", "band_gap_eV": {"HSE06": 3.14, "DD-r²SCAN": 3.5, "HISS": 3.68, "r²SCAN": 2.61}, "level_above_valence_band_eV": {"HSE06": 2.09, "DD-r²SCAN": 2.24, "HISS": 2.21, "r²SCAN": 1.96}, "distance_between_the_minima_u½Å": {"HSE06": 0.74, "DD-r²SCAN": 0.69, "HISS": 0.64, "r²SCAN": 0.7}, "longest_move_of_an_atom_Å": {"HSE06": 0.08, "DD-r²SCAN": 0.08, "HISS": 0.08, "r²SCAN": 0.07}, "part_of_each_relaxation_energy_from_ions_beyond_the_cell_eV": 0.09, "states": [{"charge": -1, "net_spin_μB": 4, "structure_in_HSE06": "One Mn lies on a 4-fold site of Si, with 4 C at 2.00 to 2.03 Å.", "relaxation_energy_eV": {"HSE06": 0.34, "DD-r²SCAN": 0.34, "HISS": 0.35, "r²SCAN": 0.31}, "phonon_energy_meV": {"HSE06": 62, "DD-r²SCAN": 66, "HISS": 73, "r²SCAN": 62}, "Huang_Rhys_factor": {"HSE06": 4.8, "DD-r²SCAN": 4.5, "HISS": 4.3, "r²SCAN": 4.3}}, {"charge": -2, "net_spin_μB": 5, "structure_in_HSE06": "One Mn lies on a 4-fold site of Si, with 4 C at 2.06 to 2.07 Å.", "relaxation_energy_eV": {"HSE06": 0.37, "DD-r²SCAN": 0.36, "HISS": 0.38, "r²SCAN": 0.33}, "phonon_energy_meV": {"HSE06": 66, "DD-r²SCAN": 70, "HISS": 77, "r²SCAN": 65}, "Huang_Rhys_factor": {"HSE06": 5.0, "DD-r²SCAN": 4.7, "HISS": 4.5, "r²SCAN": 4.5}}], "electron_capture": {"reaction": "Mn_Si(-1) + e⁻ → Mn_Si(-2)", "centre": "repulsive", "energy_released_eV": {"HSE06": 1.05, "DD-r²SCAN": 1.27, "HISS": 1.47, "r²SCAN": 0.65}, "barrier_on_the_curves_eV": {"r²SCAN": 0.07}, "Marcus's_barrier_eV": {"HSE06": 0.34, "DD-r²SCAN": 0.6, "HISS": 0.83, "r²SCAN": 0.08}, "emitted_light_eV": {"HSE06": 0.68, "DD-r²SCAN": 0.9, "HISS": 1.09, "r²SCAN": 0.32}, "its_width_at_0_K_eV": {"HSE06": 0.41, "DD-r²SCAN": 0.41, "HISS": 0.43}, "absorbed_light_that_frees_the_carrier_eV": {"HSE06": 1.39, "DD-r²SCAN": 1.6, "HISS": 1.82, "r²SCAN": 0.96}, "direct_multiphonon_cross_section_at_300_K_cm²": {"HSE06": 2.6e-19, "DD-r²SCAN": 1.7e-20, "HISS": 2.4e-21, "r²SCAN": 5.7e-18}, "its_range_among_the_hybrids_in_decades": 2.0, "in_HSE06": {"coupling_eV_per_u½Å": 0.034, "coupling_taken_at": "Mn_Si(-2)", "Sommerfeld_factor_at_300_K": 0.014, "coefficient_at_300_K_cm³_per_s": 5.2e-12, "cross_section_cm²": {"150 K": 5.5e-20, "450 K": 7.5e-19}, "its_activation_energy_near_300_K_eV": 0.06}}, "hole_capture": {"reaction": "Mn_Si(-2) + h⁺ → Mn_Si(-1)", "centre": "attractive", "energy_released_eV": {"HSE06": 2.09, "DD-r²SCAN": 2.24, "HISS": 2.21, "r²SCAN": 1.96}, "barrier_rests_on_an_extended_curve_in": "HSE06, DD-r²SCAN, HISS and r²SCAN", "barrier_on_the_curves_eV": {"HSE06": "over 2.5", "DD-r²SCAN": "over 2.5", "HISS": "over 2.5", "r²SCAN": "over 2.5"}, "Marcus's_barrier_eV": {"HSE06": 2.12, "DD-r²SCAN": "over 2.5", "HISS": 2.34, "r²SCAN": 2.09}, "emitted_light_eV": {"HSE06": 1.75, "DD-r²SCAN": 1.9, "HISS": 1.86, "r²SCAN": 1.65}, "its_width_at_0_K_eV": {"HSE06": 0.36, "DD-r²SCAN": 0.37, "HISS": 0.4, "r²SCAN": 0.36}, "absorbed_light_that_frees_the_carrier_eV": {"HSE06": 2.46, "DD-r²SCAN": 2.6, "HISS": 2.59, "r²SCAN": 2.29}, "doubts_on_the_cross_section": "In HSE06 the capture releases over three times its relaxation energy, where one vibration gives far too little, and other routes usually take over. An attractive centre often captures much faster through its hydrogen-like states.", "direct_multiphonon_cross_section_at_300_K_cm²": {"HSE06": 3.9e-24, "DD-r²SCAN": "under 1e-24", "HISS": 4.7e-24, "r²SCAN": 2.3e-23}, "in_HSE06": {"coupling_eV_per_u½Å": 0.036, "coupling_taken_at": "Mn_Si(-1)", "Sommerfeld_factor_at_300_K": 27.0, "coefficient_at_300_K_cm³_per_s": 3.6e-17, "cross_section_cm²": {"150 K": 4e-24, "450 K": 9.4e-24}, "its_activation_energy_near_300_K_eV": 0.03}}, "agreement_between_methods": {"the_level_lies": {"in the gap's upper half": "HSE06, DD-r²SCAN, HISS and r²SCAN"}, "the_lower_barrier_on_the_curves_is": {"the electron's": "HSE06, DD-r²SCAN, HISS and r²SCAN"}, "the_electron's_capture_is": {"inverted": "HSE06, DD-r²SCAN, HISS and r²SCAN"}, "the_hole's_capture_is": {"inverted": "HSE06, DD-r²SCAN, HISS and r²SCAN"}, "range_of_λ_among_the_hybrids_as_percent_of_its_mean": 4}, "atoms_in_HSE06": {"orbital_that_takes_the_carrier": "By Löwdin's projections at x = 0.5 and one k-point, which can make like atoms differ, it has 31% on Mn1 (mostly d), 20% on C1 (mostly p), 12% on C2 (mostly p) and 8% on C3 (mostly p), and 3% on the half of the atoms that is furthest from the defect.", "bonds_and_near_distances_that_change_most_Å_from_-1_to_-2": ["C1–Mn1 1.999 → 2.063", "C2–Mn1 2.010 → 2.063", "Si2–C1 1.865 → 1.814", "C3–Mn1 2.018 → 2.065", "Si3–C1 1.861 → 1.814", "Si1–C2 1.860 → 1.814"], "columns": "atom | place at x = 0, in Å from the defect's middle | move to x = 1, in Å | moments at x = 0 and 1, in μB | Bader charges likewise", "nearest_atoms": ["Mn1 | 0.00 0.00 0.00 | 0.00 0.00 0.00 | 3.64 4.15 | 1.26 1.16", "C1 | 0.01 1.87 -0.71 | 0.00 0.07 0.02 | -0.04 0.06 | -2.57 -2.77", "C2 | 1.67 -0.91 -0.66 | 0.02 -0.06 -0.03 | 0.00 0.06 | -2.63 -2.77", "C3 | -1.67 -0.92 -0.66 | -0.02 -0.06 -0.03 | 0.02 0.06 | -2.66 -2.77", "C4 | 0.00 -0.04 2.03 | 0.00 0.04 0.04 | 0.04 0.05 | -2.69 -2.76", "Si1 | 1.55 -2.64 0.01 | 0.00 0.00 -0.02 | 0.01 0.04 | 2.85 2.86", "Si2 | -1.54 2.65 -0.01 | 0.02 0.01 0.00 | 0.01 0.04 | 2.85 2.86", "Si3 | 1.54 2.66 -0.01 | -0.02 0.01 0.00 | 0.02 0.03 | 2.85 2.86"]}, "curves_in_HSE06": {"columns": "x | Q in u½Å | the cell's energy in eV above its own minimum, of Mn_Si(-1) | of Mn_Si(-2). Brackets mark a point that the curve leaves out, as one charge's electrons are changing their state there or before it, and a dash one that wasn't obtained.", "points": ["-3.17 | -2.36 | 2.600 | (4.349)", "-2.33 | -1.73 | 1.400 | 2.987", "-1.53 | -1.13 | 0.601 | 1.753", "-0.74 | -0.55 | 0.141 | 0.843", "0.00 | 0.00 | 0.000 | 0.282", "0.25 | 0.19 | 0.016 | 0.159", "0.50 | 0.37 | 0.064 | 0.071", "0.75 | 0.56 | 0.143 | 0.018", "1.00 | 0.74 | 0.251 | 0.000", "1.70 | 1.26 | (0.630) | 0.142", "2.44 | 1.81 | – | 0.604", "3.18 | 2.36 | – | 1.404", "3.96 | 2.94 | – | 2.604"]}, "host_crystal": {"primitive_cell_Å": ["3.0779 0.0000 0.0000", "-1.5390 2.6655 0.0000", "0.0000 0.0000 10.0772"], "supercell_matrix": [[0, 4, 0], [2, -1, -1], [-5, -2, 0]], "nearest_image_Å": 12.3, "means_over_directions_in_r²SCAN": {"optical_permittivity": 6.64, "static_permittivity": 10.0, "mean_longitudinal_optical_phonon_meV": 121}, "masses_of_one_band_and_valley_in_HSE06": {"electron": {"density_of_states": 0.35, "harmonic_mean": 0.34}, "hole": {"density_of_states": 1.6, "harmonic_mean": 0.68}}}, "run_times": ["HSE06 relaxation and search for lower electronic states in our DFT code, 3 runs (160 atoms): 31 to 53 s each on one H200.", "HSE06 in our DFT code: both charges' relaxations, the points of both curves, and the searches for lower electronic states (160 atoms): 274 s on one H200.", "HSE06 relaxation of the perfect supercell, and band edges in the primitive cell, in our DFT code (160 atoms): 12 s on one H200.", "HSE06 electron–phonon couplings with the band edges in our DFT code (160 atoms): 125 s on one H200.", "DD-r²SCAN in our DFT code: both charges' relaxations, the points of both curves, and the searches for lower electronic states (160 atoms): 407 s on one H200.", "DD-r²SCAN relaxation of the perfect supercell, and band edges in the primitive cell, in our DFT code (160 atoms): 13 s on one H200.", "HISS in our DFT code: both charges' relaxations, the points of both curves, and the searches for lower electronic states (160 atoms): 329 s on one H200.", "HISS relaxation of the perfect supercell, and band edges in the primitive cell, in our DFT code (160 atoms): 33 s on one H200.", "r²SCAN in our DFT code: both charges' relaxations, the points of both curves, and the searches for lower electronic states (160 atoms): 1,192 s on 32 vCPUs (AMD EPYC).", "r²SCAN relaxation of the perfect supercell, and band edges in the primitive cell, in our DFT code (160 atoms): 26 s on 32 vCPUs (AMD EPYC)."]}